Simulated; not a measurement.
{"formula": "Pd6InSn", "space_group": "P4/mmm", "property": "relaxed structure and formation energy", "method": {"name": "r²SCAN", "program": "dft", "known_error": "On alloys and other crystals with few anions or none in our tests, it missed measured formation enthalpies by 0.05 eV per atom and volumes by 1.5% on average. Its competing phases and elements may have used any of our builds. Put on one zero, their energies agreed within 0.13 meV per atom in nine of ten, but about one magnetic run in fifty ended in another state."}, "notes": ["A learned potential took the relaxation's first steps, and DFT finished it. No distortion of lower symmetry was looked for, except any that an order of spins or orbitals brings, so the crystal may be unstable against one.", "The values with spin–orbit coupling rest on a further run, with no atom moved. All the others leave it out.", "The hull is built from a list of measured and predicted phases of these elements, in the same method. Most of those were relaxed by a learned potential and then loosely by DFT, which in a few left the potential's cell as it was.", "In our tests the cohesive energies of 22 transition metals missed by 0.4 eV per atom on average, and a compound carries its elements' errors in proportion.", "The states at the Fermi level are averaged over about 0.1 eV.", "A label such as Pd1 counts that element's sites, in the structure's order.", "The formation energy is relative to fcc Pd (ferromagnetic in r²SCAN, unlike the real metal; the moments lower that metal by about 10 meV per Pd atom), tetragonal In and grey Sn.", "Our list of phases has no other structure of this formula, so none was compared.", "r²SCAN puts grey tin, the reference for Sn, about 0.1 eV per atom too far below white tin, the metal (against the real difference in Mehl et al., arXiv:2010.07168). So a metal's formation energy can be about 0.1 eV too high for each Sn atom, as our fit to measured intermetallics also finds, with a wide scatter. That changes its energy above the hull only where elemental Sn is a competing phase."], "values": {"formation_energy_eV_per_atom": -0.484, "energy_above_hull_meV_per_atom": 17, "cohesive_energy_eV_per_atom": 4.27, "band_gap_eV": 0.0, "states_at_fermi_level_per_eV_per_atom": 0.63, "unenhanced_sommerfeld_coefficient_mJ_per_K2_per_mol_of_atoms": 1.48, "density_g_per_cm3": 11.31, "volume_Å3_per_atom": 16.0, "magnetic_order": "none", "formation_energy_with_spin_orbit_eV_per_atom": -0.48, "band_gap_with_spin_orbit_eV": 0.0, "states_at_fermi_level_with_spin_orbit_per_eV_per_atom": 0.63, "dimensions_of_bonding": 3, "is_polar": false, "nearest_neighbours_Å": {"Pd–Pd": 2.82, "Pd–Sn": 2.82, "Pd–In": 2.83}, "neighbours": {"Pd1": "4 In at 2.83 Å and 8 Pd at 2.84 Å [cuboctahedron]", "Pd2": "8 Pd at 2.82 Å and 4 Sn at 2.83 Å [cuboctahedron]", "Pd3": "8 Pd (2 at 2.82, 4 at 2.83 and 2 at 2.84 Å), 2 Sn at 2.82 Å and 2 In at 2.84 Å [cuboctahedron]", "In": "12 Pd (4 at 2.83 and 8 at 2.84 Å) [cuboctahedron]", "Sn": "12 Pd (8 at 2.82 and 4 at 2.83 Å) [cuboctahedron]"}, "shortest_distances_of_other_pairs_Å": {"In–Sn": 4.0}, "lowest_mixture_of_other_formulas": [{"formula": "Pd3In", "space_group": "I4/mmm", "share_of_atoms": 0.5, "formation_energy_eV_per_atom": -0.503, "structure_is_from": "the Materials Project"}, {"formula": "Pd3Sn", "space_group": "Pm-3m", "share_of_atoms": 0.5, "formation_energy_eV_per_atom": -0.5, "structure_is_from": "the Materials Project"}], "energy_above_that_mixture_meV_per_atom": 17}, "structure": {"cell": {"a": 4.001, "c": 7.998}, "sites": [["Pd", "1a", 0, 0, 0], ["Pd", "1b", 0, 0, 0.5], ["Pd", "4i", 0, 0.5, 0.2518], ["In", "1c", 0.5, 0.5, 0], ["Sn", "1d", 0.5, 0.5, 0.5]], "relaxed_in": "r²SCAN", "before_relaxation": {"source": "a calculated one from the Alexandria database", "space_group": "P4/mmm", "cell": {"a": 4.042, "c": 8.067}, "sites": [["Pd", "1a", 0, 0, 0], ["Pd", "1b", 0, 0, 0.5], ["Pd", "4i", 0, 0.5, 0.252], ["In", "1c", 0.5, 0.5, 0], ["Sn", "1d", 0.5, 0.5, 0.5]]}}, "notes_on_the_results": {"notes": ["The relaxed crystal is itself among the listed phases, one from Alexandria.", "No lower state came from starting with parallel spins."]}, "run_times": {"relaxation_and_ground_state": ["The learned potential PET-MAD, first guess at the structure, which DFT may not use (8 atoms): 11 s on 4 vCPUs (AMD EPYC).", "r²SCAN single point, 5 runs (8 atoms): from 8 s (294 k-points, light settings) to 15 s (648 k-points) on 4 vCPUs (AMD EPYC), summing to 58 s.", "r²SCAN relaxation (8 atoms, 294 k-points, 5 steps): 16 s on 4 vCPUs (AMD EPYC).", "r²SCAN single point with band energies (8 atoms, 384 k-points, bands at 160 k-points): 21 s on 4 vCPUs (AMD EPYC).", "r²SCAN single point with density of states (8 atoms, 144 k-points, 1,152-point k-mesh for the density of states): 15 s on 4 vCPUs (AMD EPYC).", "r²SCAN+SOC single point with density of states (8 atoms, 144 k-points, 1,152-point k-mesh for the density of states): 17 s on 16 vCPUs (AMD EPYC).", "Together these used 13 vCPU-minutes."]}}